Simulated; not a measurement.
{"formula": "BaLa2In2O7", "space_group": "P4_2/mnm", "property": "self-trapping of a carrier as a small polaron", "of": {"carrier": "electron"}, "method": {"name": "r²SCAN supercell at one k-point, searched from several distortions in PBEsol, with the carrier's self-interaction avoided by taking its energy from an orbital of the distorted, neutral cell and its forces from a run with a twentieth of it", "program": "VASP 6.6.1, with our DFT code for the permittivities", "known_error": "In 34 cases in oxides and halides, of which only three were free holes, it agreed with measurement on whether a carrier traps itself."}, "notes": ["A starting distortion around a single atom was calculated for In and La, and for no other element.", "Only a few of the crystal's bonds and sites were distorted, so a trap elsewhere isn't ruled out.", "The remaining notes are on the crystal's structure and ground state.", "The gap in r²SCAN is typically 20 to 30% too narrow, by our tests."], "values": {"trapping_energy_eV": 0.0}, "structure": {"cell": {"a": 5.942, "c": 20.798}, "sites": [["Ba", "4f", 0.2421, 0.2421, 0], ["La", "8j", 0.2257, 0.2257, 0.1846], ["In", "8j", 0.2424, 0.2424, 0.3989], ["O", "4e", 0, 0, 0.0914], ["O", "4e", 0, 0, 0.3679], ["O", "4g", 0.2969, 0.7031, 0], ["O", "8h", 0, 0.5, 0.1131], ["O", "8j", 0.3136, 0.3136, 0.29]], "relaxed_in": "r²SCAN", "starting_structure": "a measured one from the Crystallography Open Database"}, "ground_state": {"method": "r²SCAN", "program": "our DFT code", "energy_above_hull_meV_per_atom": 0, "magnetic_order": "none"}, "notes_on_the_results": {"notes": ["The supercell has 96 atoms, and its images lie 8.4 Å apart. In that cell, at one mean-value k-point, away from Γ, VASP relaxed three starting distortions with PBEsol, in which none bound the electron, and then the likeliest of them with r²SCAN. In r²SCAN, at that k-point, the undistorted cell's lowest empty orbital is 54% on In, 36% on O and 8% on La, counting only what lies within spheres about the atoms, which would miss much of it if it is s-like.", "No self-trapped electron was found. From the likeliest starting structure it spread too far to count as localised in both functionals, even when the forces that it exerts on the atoms were artificially increased. So the trapping energy is given as 0. A large polaron, wider than the cell, isn't ruled out."]}, "run_times": {"this_property": ["Our DFT code, r²SCAN single point (48 atoms, 16 k-points): 24 s on 4 vCPUs (AMD EPYC).", "Our DFT code, r²SCAN DFPT Γ-point phonons, permittivity and Born charges with their ground state (48 atoms, 16 k-points, further k-points of its own for the field's response): 3.8 min on 16 vCPUs (AMD EPYC).", "pydefect, finite-size charge corrections, 4 runs: 3 to 5 s each on 4 vCPUs, summing to 18 s."]}}